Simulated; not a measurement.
{"formula": "Tl2O3", "space_group": "Ia-3", "property": "the band gap in LAK, TASK, mTASK or HLE17, semilocal stand-ins for a hybrid", "method": {"name": "a meta-GGA made for gaps, starting from the crystal as relaxed in r²SCAN", "program": "VASP 6.6.1", "settings": {"functional": "mTASK"}, "run_in": "mTASK", "in_general": "Each meta-GGA is self-consistent on the ground state's structure and magnetic order, without spin–orbit coupling. Against measured gaps, our mean signed errors for s–p semiconductors and for insulators over 4.5 eV were: TASK +0.1 and −0.5 eV, mTASK +0.4 and +0.5, LAK −0.2 and −2.4, HLE17 −0.3 and −1.7, and r²SCAN −0.6 and −2.5. All were low for oxides with empty d shells, and TASK averaged −0.7 in oxides and fluorides. VASP gives the levels, and our own scripts find the band edges. Any check in GPAW calls Libxc through a wrapper of our own for LAK and HLE17, and makes some of its PAW files afresh."}, "values": {"band_gap_in_mTASK_in_eV": 0, "excess_of_the_least_direct_gap_over_the_band_gap_in_mTASK_in_eV": null}, "structure": {"cell": {"a": 10.604}, "sites": [["Tl", "8a", 0, 0, 0], ["Tl", "24d", 0.2831, 0, 0.25], ["O", "48e", 0.0958, 0.1387, 0.6329]], "relaxed_in": "r²SCAN", "starting_structure": "a measured one from the Crystallography Open Database"}, "notes_on_the_results": {"notes": ["Band gap in mTASK, by VASP, on the structure that r²SCAN gave: none, or under 0.05 eV, as the valence and conduction bands touch or nearly do. Both edges are at Γ. The bands cross or nearly do, for instance at Γ.", "Band gap in r²SCAN itself, by our DFT code in the ground state: none, or under 0.05 eV, as the valence and conduction bands touch or nearly do. The valence bands' top is at Γ, and the conduction bands' bottom at a point near k = (0.19, 0, 0.03). The bands cross or nearly do, for instance at Γ. Here k is in the reciprocal axes of the conventional cell."]}, "run_times": {"this_calculation": ["VASP, mTASK ground state and band-edge search (40 atoms, 4×4×4 k-mesh): 92 min on 16 vCPUs (AMD EPYC)."]}}